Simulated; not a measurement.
{"formula": "BaSr5Mg6", "space_group": "Cmmm", "property": "Bader charges", "method": {"name": "r²SCAN, with Bader's analysis of the density", "program": "our DFT code", "known_error": "In our tests on over 100 crystals, our DFT code's and VASP's mean charges of an element differed by 0.01 e in the median, and by about 0.3 e at most, in perchlorates, where our DFT code's match a calculation with all the electrons."}, "notes": ["A Bader charge is not an oxidation state: in a salt it's usually smaller, and in an alloy it also counts how the atoms share the space.", "Our own script averages the atoms' charges, and gives any maximum of the density on a bond between two like atoms of a non-metal or metalloid to those atoms.", "Electrons between the atoms, as in an electride, count as an atom's unless the density has a maximum there."], "structure": {"cell": {"a": 5.98, "b": 17.928, "c": 8.449}, "sites": [["Ba", "2a", 0, 0, 0], ["Sr", "2d", 0, 0, 0.5], ["Sr", "4i", 0, 0.3332, 0], ["Sr", "4j", 0, 0.3351, 0.5], ["Mg", "4l", 0, 0.5, 0.256], ["Mg", "8n", 0, 0.1698, 0.2555]], "relaxed_in": "r²SCAN", "starting_structure": "a calculated one from the Alexandria database"}, "values": {"mean_charges_e": {"Ba": 0.86, "Sr": 1.14, "Mg": -1.09}, "mean_basin_volumes_Å3": {"Ba": 35.5, "Sr": 26.0, "Mg": 47.9}}, "ground_state": {"method": "r²SCAN", "program": "our DFT code", "energy_above_hull_meV_per_atom": 42, "magnetic_order": "none"}, "run_times": {"this_property": ["Our DFT code, r²SCAN single point with Bader charges (12 atoms, 192 k-points): 12 s on 16 vCPUs (AMD EPYC)."]}}